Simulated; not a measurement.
{"formula": "Rb3WF6", "space_group": "P4/mnc", "property": "magnetic ground state among collinear orders", "method": {"name": "r²SCAN+U (U = 3 eV on W)", "program": "dft", "known_error": "On oxides and halides with a U in our tests, it told rightly whether a magnet has a net moment or is an antiferromagnet in 158 of 184, missed measured ordered moments by 0.3 μB on average, and gave an order to 10 of 11 that really have none. Its competing phases and elements may have used any of our builds. Put on one zero, their energies agreed within 0.13 meV per atom in nine of ten, but about one magnetic run in fifty ended in another state."}, "notes": ["The moments are spins alone, and a site's is that within a sphere whose radius is about 0.4 of its atom's shortest bond. That holds only a third to three quarters of a 4d or 5d ion's spin.", "A label such as F1 counts that element's sites, in the structure's order.", "The values with spin–orbit coupling rest on a further run, with no atom moved and the spins started along c. All the others leave it out.", "The gap in r²SCAN+U may be too narrow, but a U on Mo or W can also open a gap in a crystal that is really a metal.", "The magnetic orders were compared without spin–orbit coupling, which is strong on W, and can change which is lowest."], "caution": "Some of these results are doubtful; see the notes after them.", "structure": {"cell": {"a": 6.433, "c": 9.494}, "sites": [["Rb", "2a", 0, 0, 0], ["Rb", "4d", 0, 0.5, 0.25], ["W", "2b", 0, 0, 0.5], ["F", "4e", 0, 0, 0.2805], ["F", "8h", 0.2076, 0.3629, 0]], "relaxed_in": "r²SCAN+U (U = 3 eV on W)", "starting_structure": "a calculated one from the Alexandria database"}, "values": {"magnetic_order": "ferromagnetic", "kind_of_order_is_decided_in_this_method": false, "net_moment_μB_per_formula_unit": 3.0, "magnetisation_T": 0.18, "site_moments_μB": {"W": 1.51, "F1": 0.04, "F2": 0.04}, "with_spin_orbit": {"sizes_of_spin_moments_μB": {"W": 1.49}, "net_spin_moment_μB_per_formula_unit": 2.96}, "without_it_on_the_same_k_points": {"sizes_of_spin_moments_μB": {"W": 1.51}, "net_spin_moment_μB_per_formula_unit": 3.0}, "list_of_orders": [{"order": "spins opposed in none of the W–W pairs at 6.43 Å and all at 6.57 Å", "energy_meV_per_magnetic_atom": -0.1}, {"order": "spins opposed in none of the W–W pairs at 6.43 Å and half at 6.57 Å", "energy_meV_per_magnetic_atom": 0.0}, {"order": "spins opposed in all of the W–W pairs at 6.43 Å and half at 6.57 Å", "energy_meV_per_magnetic_atom": 0.0}, {"order": "spins opposed in half of the W–W pairs at 6.43 Å and half at 6.57 Å", "energy_meV_per_magnetic_atom": 0.0}, {"order": "parallel spins", "energy_meV_per_magnetic_atom": 0}]}, "ground_state": {"method": "r²SCAN+U", "program": "dft", "energy_above_hull_meV_per_atom": 13}, "notes_on_the_results": {"notes": ["By their coarse meshes of k-points, the list's energies can be several meV off.", "The lowest orders that were compared lie within 1 meV per magnetic atom of each other, so in this method the crystal would order only below about 10 K, if at all, unless other pairs of spins couple more strongly.", "The lowest calculated mixture of competing phases rests on the fitted energy of W, with which that metal's compounds are usually off by 0.1 eV for each of its atoms, and seldom by over 0.3. Alloys and other metal-rich compounds of W are left out in r²SCAN+U, and one of them might lower the mixture.", "The magnetic order is undecided, since the lowest states are too close to rank with confidence. One of them has opposed spins and no net moment, and the values are for another.", "No state is clearly lower than this one, of those found from six collinear starts. The list's distances and energies, per W, are from rougher runs with fewer k-points, on the structure relaxed from parallel spins. With the full k-points, and relaxed only where that promised a gain, the best other state lies 0.1 meV per W lower. That is so slight that parallel spins are shown by convention. The gap depends on the order: in r²SCAN+U and on the same k-points, another state, with opposed spins and no net moment, has a gap that is 0.12 eV wider. The list leaves out the state without moments, which lies at +3147."]}}